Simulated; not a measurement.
{"formula": "Ti5Ga6", "space_group": "Immm", "property": "relaxed structure and formation energy", "method": {"name": "r²SCAN", "program": "dft", "known_error": "On alloys and other crystals with few anions or none in our tests, it missed measured formation enthalpies by 0.05 eV per atom and volumes by 1.5% on average. Its competing phases and elements may have used any of our builds. Put on one zero, their energies agreed within 0.13 meV per atom in nine of ten, but about one magnetic run in fifty ended in another state."}, "notes": ["A learned potential took the relaxation's first steps, and DFT finished it. No distortion of lower symmetry was looked for, except any that an order of spins or orbitals brings, so the crystal may be unstable against one.", "The hull is built from a list of measured and predicted phases of these elements, in the same method. Most of those were relaxed by a learned potential and then loosely by DFT, which in a few left the potential's cell as it was.", "In our tests the cohesive energies of 22 transition metals missed by 0.4 eV per atom on average, and a compound carries its elements' errors in proportion.", "The states at the Fermi level are averaged over about 0.1 eV.", "A label such as Ti1 counts that element's sites, in the structure's order.", "The formation energy is relative to ω-Ti (lower in r²SCAN than its usual form) and α-Ga.", "Our list of phases has no other structure of this formula, so none was compared."], "caution": "Some of these results are doubtful; see the notes after them.", "values": {"formation_energy_eV_per_atom": -0.422, "energy_above_hull_meV_per_atom": 96, "cohesive_energy_eV_per_atom": 4.1, "band_gap_eV": 0.0, "states_at_fermi_level_per_eV_per_atom": 0.5, "unenhanced_sommerfeld_coefficient_mJ_per_K2_per_mol_of_atoms": 1.18, "density_g_per_cm3": 6.2, "volume_Å3_per_atom": 16.01, "magnetic_order": "antiferromagnetic", "kind_of_order_is_decided_in_this_method": true, "net_moment_μB_per_formula_unit": 0.0, "dimensions_of_bonding": 3, "is_polar": false, "nearest_neighbours_Å": {"Ga–Ga": 2.53, "Ti–Ga": 2.63}, "neighbours": {"Ti1": "8 Ga (4 at 2.63 and 4 at 2.93 Å) and 4 Ti at 2.86 Å [cuboctahedron]", "Ti2": "8 Ga (2 at 2.65, 4 at 2.66 and 2 at 2.87 Å) and 4 Ti (2 at 2.84 and 2 at 3.32 Å)", "Ti3": "8 Ga (2 at 2.71, 4 at 2.87 and 2 at 2.91 Å) and 6 Ti (2 at 2.84, 2 at 2.86 and 2 at 3.32 Å)", "Ga1": "5 Ga (1 at 2.53 and 4 at 2.84 Å) and 6 Ti (2 at 2.71, 2 at 2.87 and 2 at 2.93 Å)", "Ga2": "7 Ti at 2.63 to 2.91 Å and 3 Ga (1 at 2.71 and 2 at 2.84 Å)"}, "lowest_mixture_of_other_formulas": [{"formula": "TiGa", "space_group": "P4/mmm", "share_of_atoms": 0.545, "formation_energy_eV_per_atom": -0.527, "structure_is_from": "the Materials Project"}, {"formula": "Ti2Ga3", "space_group": "P4/m", "share_of_atoms": 0.455, "formation_energy_eV_per_atom": -0.507, "structure_is_from": "the Materials Project"}], "energy_above_that_mixture_meV_per_atom": 96}, "structure": {"cell": {"a": 4.34, "b": 6.475, "c": 12.53}, "sites": [["Ti", "2a", 0, 0, 0], ["Ti", "4i", 0, 0, 0.2947], ["Ti", "4j", 0.5, 0, 0.1483], ["Ga", "4h", 0, 0.1953, 0.5], ["Ga", "8l", 0, 0.2907, 0.1461]], "relaxed_in": "r²SCAN", "before_relaxation": {"source": "a calculated one from the Alexandria database", "space_group": "Immm", "cell": {"a": 4.358, "b": 6.524, "c": 12.598}, "sites": [["Ti", "2a", 0, 0, 0], ["Ti", "4i", 0, 0, 0.296], ["Ti", "4j", 0.5, 0, 0.1477], ["Ga", "4h", 0, 0.1963, 0.5], ["Ga", "8l", 0, 0.2891, 0.1473]]}}, "notes_on_the_results": {"notes": ["DFT often gives a metal weak moments that the real one lacks, so this one's may not be real."]}, "run_times": {"relaxation_and_ground_state": ["The learned potential PET-MAD, first guess at the structure, which DFT may not use (11 atoms): 12 s on 4 vCPUs (AMD EPYC).", "r²SCAN single point, 14 runs (11 atoms): from 13 s (256 k-points, spin-polarised, light settings) to 1.7 min (192 k-points, spin-polarised, light settings) on 4 vCPUs, summing to 11 min.", "r²SCAN single point, 18 runs (spin-polarised): from 7 s (22 atoms, 96 k-points, light settings) to 46 s (22 atoms, 128 k-points, light settings) on 16 vCPUs, summing to 5.7 min.", "r²SCAN relaxation, 2 runs (240 k-points, spin-polarised, 5 steps): 13 s (11 atoms) and 55 s (22 atoms) on 16 vCPUs.", "r²SCAN single point with band energies (22 atoms, 240 k-points, bands at 138 k-points, spin-polarised): 85 s on 16 vCPUs (AMD EPYC).", "Together these used 3.0 vCPU-hours."]}}